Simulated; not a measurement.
{"formula": "AgP3S6", "space_group": "P2/c", "property": "Bader charges", "method": {"name": "r²SCAN+rVV10, with Bader's analysis of the density", "program": "our DFT code", "known_error": "In our tests on over 100 crystals, our DFT code's and VASP's mean charges of an element differed by 0.01 e in the median, and by about 0.3 e at most, in perchlorates, where our DFT code's match a calculation with all the electrons."}, "notes": ["Sites are numbered by element in the order of the structure's list, and are given only where an element's atoms differ by 0.05 e or more.", "A Bader charge is not an oxidation state: in a salt it's usually smaller, and in an alloy it also counts how the atoms share the space.", "Our own script averages the atoms' charges, and gives any maximum of the density on a bond between two like atoms of a non-metal or metalloid to those atoms.", "The remaining notes are on the crystal's structure and ground state.", "r²SCAN+rVV10 puts Cu's and Ag's filled d levels too high, so such a compound's gap is typically 0.6 to 1.1 eV too narrow, and can close."], "structure": {"cell": {"a": 6.692, "b": 11.42, "c": 5.857, "beta": 104.94}, "sites": [["Ag", "2e", 0, 0.0472, 0.25], ["P", "2e", 0, 0.3805, 0.25], ["P", "4g", 0.1715, 0.2434, 0.7979], ["S", "4g", 0.2248, 0.2543, 0.4593], ["S", "4g", 0.2437, 0.3915, -0.0103], ["S", "4g", 0.2934, 0.0968, 0.9528]], "relaxed_in": "r²SCAN+rVV10", "starting_structure": "a calculated one from the Open Quantum Materials Database"}, "values": {"mean_charges_e": {"Ag": 0.47, "P": 1.18, "S": -0.67}, "charges_of_unlike_sites_e": {"P1": 0.79, "P2": 1.38, "S1": -0.54, "S2": -0.67, "S3": -0.79}, "mean_basin_volumes_Å3": {"Ag": 18.6, "P": 12.5, "S": 26.7}}, "ground_state": {"method": "r²SCAN+rVV10", "program": "our DFT code", "energy_above_hull_meV_per_atom": 44, "magnetic_order": "none"}, "run_times": {"this_property": ["Our DFT code, r²SCAN+rVV10 single point with Bader charges (20 atoms, 100 k-points): 20 s on 16 vCPUs (AMD EPYC)."]}}